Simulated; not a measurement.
{"formula": "CaAgBi", "space_group": "P6_3/mmc", "property": "electron–phonon coupling and superconductivity", "method": {"name": "An attempt at harmonic phonons and their coupling to the electrons by linear response in PBEsol, with spin–orbit coupling", "program": "dft", "known_error": "In our tests on 11 heavy superconductors it gave 0.4 to 3.4 times the measured transition temperatures, and typically 0.8 times."}, "notes": ["The second relaxation and the linear response have no dispersion forces.", "The second relaxation has no spin–orbit coupling.", "It's in PBEsol since we don't run r²SCAN's linear response with spin–orbit coupling.", "The remaining notes are on the crystal's structure and ground state.", "A real form can lie above another if it is made at high pressure or temperature. DFT can also misrank two forms, as r²SCAN puts rutile above anatase, and hcp Co above bcc."], "caution": "The crystal's structure or ground state is in some doubt; see the notes after the results.", "values": {"electron_phonon_coupling_lambda": null, "superconducting_temperature_K": null}, "structure": {"cell": {"a": 4.82, "c": 7.96}, "sites": [["Ca", "2a", 0, 0, 0], ["Ag", "2c", "1/3", "2/3", 0.25], ["Bi", "2d", "1/3", "2/3", 0.75]], "relaxed_in": "r²SCAN+rVV10", "starting_structure": "a calculated one from the Materials Project"}, "ground_state": {"method": "r²SCAN+rVV10", "program": "dft", "energy_above_hull_meV_per_atom": 44, "magnetic_order": "none"}, "notes_on_the_results": {"notes": ["No value is given. In PBEsol it has an imaginary harmonic phonon, of 7.8i meV at Γ. The crystal may distort, or be held by its atoms' own motion, or the functional may be wrong. In that phonon, Ag has 78% of the atoms' mean square displacement and Bi 22%. That displacement is 100% along c. Of the mean square motion between Ag and its nearest neighbours (Bi), nearly all is across the bonds. For the linear response, the crystal was first relaxed again in PBEsol, where its volume is 1.9% smaller.", "The remaining notes are on the crystal's structure and ground state.", "The crystal lies 44 meV per atom above another structure of this formula, one from the Materials Project in space group P6_3mc.", "The ground state's bands, in r²SCAN+rVV10, touch or overlap only slightly, and that functional can close a real gap.", "Spin–orbit coupling takes the ground state's density of states at the Fermi level from 0.04 to 0.08 per eV per atom."]}, "run_times": {"this_property": ["PBEsol single point, 2 runs (6 atoms): 4 s (75 k-points) and 11 s (700 k-points) on 4 vCPUs (AMD EPYC).", "PBEsol relaxation (6 atoms, 320 k-points, 5 steps): 11 s on 4 vCPUs (AMD EPYC).", "PBEsol+SOC DFPT electron–phonon coupling with its ground state, Boltzmann resistivity and Eliashberg equations, stopped early after an imaginary phonon (6 atoms, 144 k-points, 18-point q-mesh): 2.5 min on 60 vCPUs (Intel Xeon).", "Together these used 2.6 vCPU-hours."]}}